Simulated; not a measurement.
{"formula": "KTlHg2F8", "space_group": "P2/m", "property": "spin–orbit splittings at the band edges", "method": {"name": "r²SCAN with spin–orbit coupling", "program": "dft", "known_error": "In our tests on 11 semiconductors with no atom heavier than tellurium, r²SCAN's split-off energies were typically 5% under the measured ones (in Carrier and Wei, arXiv:cond-mat/0403409), while its gaps are usually too narrow, and its spin splittings have had only one test against measurement (Sakano et al., arXiv:1205.3005)."}, "notes": ["The bands, and so the gap, were made self-consistent with spin–orbit coupling, with no atom moved.", "The crystal has an inversion, which with time reversal keeps every level twofold, so no band's spins are split.", "Coordinates of k are in the reciprocal axes of the conventional cell.", "The remaining notes are on the crystal's structure and ground state.", "The gap of a halide in r²SCAN is typically 25 to 35% too narrow, by our tests."], "structure": {"cell": {"a": 5.609, "b": 4.231, "c": 7.804, "beta": 94.79}, "sites": [["K", "1a", 0, 0, 0], ["Tl", "1c", 0, 0, 0.5], ["Hg", "2n", 0.486, 0.5, 0.7501], ["F", "2m", 0.2506, 0, 0.3106], ["F", "2m", 0.2508, 0, 0.7332], ["F", "2n", 0.2327, 0.5, 0.5257], ["F", "2n", 0.2692, 0.5, 0.0344]], "relaxed_in": "r²SCAN", "starting_structure": "a calculated one from the Alexandria database"}, "values": {"r²SCAN_gap_without_the_coupling_eV": 2.12, "r²SCAN_gap_with_the_coupling_eV": 2.02, "valence_top_at": "zone-boundary point k = (0.5, 0.5, 0)", "conduction_bottom_at": "Γ", "valence_spin_splitting_meV": 0, "valence_spin_splitting_coefficient_α_eV_Å": 0, "conduction_spin_splitting_meV": 0, "conduction_spin_splitting_coefficient_α_eV_Å": 0}, "ground_state": {"method": "r²SCAN", "program": "dft", "energy_above_hull_meV_per_atom": 32, "magnetic_order": "none"}, "notes_on_the_results": {"notes": ["Without the coupling, neither edge is a threefold level that lies clear of the other bands, so no split-off energy is given."]}, "run_times": {"this_property": ["r²SCAN+SOC single point with band energies (12 atoms, 48 k-points, with a search for the band edges over many further k-points): 18 s on 16 vCPUs (Intel Xeon)."]}}